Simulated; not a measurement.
{"formula": "Y2Zn3In", "space_group": "Fmmm", "property": "electric field gradients and quadrupole couplings", "method": {"name": "r²SCAN", "program": "our DFT code", "known_error": "In our tests on 74 crystals, 83 quadrupole couplings of various elements lay typically 10% from the measured ones, and within 25% four times in five, though small ones can be far off."}, "notes": ["The gradients are for atoms at rest. Vzz is the tensor's principal value of largest size. A coupling is the size of eQVzz/h, for the isotope's tabulated quadrupole moment Q (Stone, IAEA, INDC(NDS)-0833, 2021). A site's number counts its element's sites in the structure's order.", "Spin–orbit coupling is left out, which can move the gradients at and beside In. In our tests it moved some heavy elements' by next to nothing, and Bi's in Bi₂Se₃ by over half."], "caution": "Some of these results are doubtful; see the notes after them.", "values": {"sites": {"Y1": {"Vzz_1e21_V_per_m2": -2.99, "asymmetry": 0.21}, "Y2": {"Vzz_1e21_V_per_m2": -3.1, "asymmetry": 0.08}, "Zn1": {"Vzz_1e21_V_per_m2": 7.18, "asymmetry": 0.2, "isotope": "67Zn", "quadrupole_coupling_size_MHz": 21.2, "highest_NQR_line_MHz": 6.3}, "Zn2": {"Vzz_1e21_V_per_m2": 6.76, "asymmetry": 0.17, "isotope": "67Zn", "quadrupole_coupling_size_MHz": 19.9, "highest_NQR_line_MHz": 5.95}, "In": {"Vzz_1e21_V_per_m2": 9.34, "asymmetry": 0.05, "Vzz_axis": "along a", "isotope": "115In", "quadrupole_coupling_size_MHz": 174, "highest_NQR_line_MHz": 29.1}}}, "structure": {"cell": {"a": 7.271, "b": 9.033, "c": 15.622}, "sites": [["Y", "8f", 0.25, 0.25, 0.25], ["Y", "8g", 0.2421, 0, 0], ["Zn", "8i", 0, 0, 0.1623], ["Zn", "16m", 0, 0.2437, 0.0805], ["In", "8i", 0, 0, 0.3349]], "relaxed_in": "r²SCAN", "starting_structure": "a calculated one from the Alexandria database"}, "ground_state": {"method": "r²SCAN", "program": "our DFT code", "energy_above_hull_meV_per_atom": 31, "magnetic_order": "none"}, "repeats": [{"of": "a calculation of field gradients", "report": ["Electric field gradients at In, by VASP in r²SCAN, for the crystal at rest. Vzz is the tensor's principal value of largest size, in 10²¹ V/m², and η its asymmetry. C_Q is the size of eQVzz/h, for ¹¹⁵In, which has spin 9/2 and Q = +772 mb. Every atom is held where it was in our DFT code's calculation of the field gradients.", "In: Vzz = +8.88 along a and η = 0.05, so ¹¹⁵In has C_Q = 166 MHz and its highest NQR line at 27.6 MHz.", "Vzz at other sites: Y1 −2.91, Y2 −3.01, Zn1 +6.88, Zn2 +6.53.", "Spin–orbit coupling is left out, which can move the gradients at and beside In.", "In our tests in r²SCAN, gradients of over 10²¹ V/m² differed between the two codes by 2.5% in the median, and by 14% or more at one site in ten.", "The number of sites follows from the structure, which the repeat holds, so it isn't checked."]}], "notes_on_the_results": {"notes": ["By Löwdin's projections, In's p orbital along the axis of Vzz holds 1.04 electrons, and the two across it 1.09 each on average. These counts move charge from anions to cations, so they compare only between sites with like neighbours, and to about 0.03 electron. In our tests an imbalance of under 0.2 electron followed the gradient poorly.", "At Y1, Y2, Zn1 and Zn2, a coarser mesh of k-points may change the gradient by up to a quarter, or by 0.04 × 10²¹ V/m² where it is small."]}, "run_times": {"this_property": ["Our DFT code, r²SCAN single point with electric field gradients, 2 runs (12 atoms): 11 s (384 k-points) and 20 s (720 k-points) on 16 vCPUs (AMD EPYC).", "Our DFT code, r²SCAN single point (12 atoms, 384 k-points): 16 s on 16 vCPUs (AMD EPYC).", "Together these used 13 vCPU-minutes."]}}